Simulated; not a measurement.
{"material": "amorphous SiO₂/largely crystalline HfO₂ with an oxide layer of 75% Be and 25% Y", "family": "dipole layers between amorphous silica and largely crystalline hafnia", "design": {"dopant": "Be", "codopant": "Y", "share": 25}, "added_cations_1e14_per_cm2": {"Be": 5.44, "Y": 1.81}, "method": "Learned potentials made this structure. NEP89 quenched the two films, and PET-MAD relaxed them, and then, with every mass set to 25 u, melted the middle of the stack at 5000 K, held it at 3200 K for 4.5 ps, cooled it to 1400 K in 9 ps and then to 100 K, and relaxed it. r²SCAN at 500 eV (PAW, Γ point, dipole correction) then relaxed it for up to 12 steps, towards 0.12 eV/Å. Atoms tagged 0 stayed where the potentials put them, and those tagged 2 moved as one body. The undoped stacks' and crystalline oxides' values were calculated beforehand in the DFT code, with the same PAW files. A threshold shift is the vacuum step of a blank, which is the same stack with a layer of HfO₂, less this stack's.", "check_against_measurements": "This method missed its check: for six elements, differences between mean shifts were 0.32 V off, where 0.25 was allowed and predicting no change gives 0.44. That supports a large change's direction, and not its size. The other quantities are unchecked. No measured shift was compared for Be. Measured with Y alone, in other stacks: −0.14 V for 0.1 nm of its oxide, and −0.22 V for 0.7 nm (Zheng et al., IEEE Transactions on Electron Devices, 2022).", "limits": "There is no silicon channel, gate metal or fixed charge, and the layer was put at the interface by hand. The potentials have no explicit long-range electrostatics. PET-MAD's energies favour large dipoles more than r²SCAN's do, so it probably exaggerates differences between layers. The slab's free faces can set its gap. The melt's height is fixed by an assumed volume for each oxide, which the added thickness mostly repeats.", "note": "This is one small glass. Its step scatters from glass to glass by 0.6 to 1.2 V, depending on the layer, so only the mean of many is a prediction. A state's shares are as the DFT code divides it among the atoms, and another division would give other shares.", "zero_of_the_shifts": "The blank only adds HfO₂ to HfO₂, which should shift nothing, yet its vacuum step lies 0.26 ± 0.05 V from that of the stack with no layer, for an unknown cause. So the zero of these shifts is unsure by about that much, and those from the blank were mostly more negative than the measured ones. This layer's mean shift is negative from the blank and positive from the stack with no layer, so the calculation doesn't show which way it moves a threshold.", "threshold_shift_of_all_cells_V": {"mean": -0.084, "standard_error": 0.073, "cells": 128, "mean_from_the_stack_with_no_layer": 0.18}, "r2SCAN": {"vacuum_step_hafnia_less_silica_eV": -2.414, "slab_gap_eV": 3.726, "highest_filled_state_shares": {"O": 0.95, "Si": 0.03, "Hf": 0.0, "Be": 0.0, "Y": 0.02}, "lowest_empty_state_shares": {"O": 0.39, "Si": 0.0, "Hf": 0.6, "Be": 0.0, "Y": 0.0}, "threshold_shift_V": 1.324, "largest_force_left_eV_per_angstrom": 0.058, "dopants": {"Be": {"effective_coordination_number": 3.16, "oxygen_bond_angstrom": 1.573, "share_of_its_oxygens_on_Si": 0.46, "share_of_its_oxygens_on_Hf": 0.62}, "Y": {"effective_coordination_number": 4.95, "oxygen_bond_angstrom": 2.204, "share_of_its_oxygens_on_Si": 0.7, "share_of_its_oxygens_on_Hf": 0.4}}, "Si_O_Si_bridges": 41, "oxygens_on_one_Si": 14, "O_O_bonds": 0}, "structure_from_the_learned_potentials": {"cell_angstrom": [10.5, 10.5, 28.0], "elements": "O O O Si O O Si Si O O O O O O Si O O Si Si O O O Si O O Si Si Si Si O O O Si Si O O O O O O O O O Si O Si O O O O O O Si Si Si O Si O Si O Si O O Si O Si Si O O O O O O O Hf Hf O O O Hf O O O Hf O Hf Hf O O O O Hf O Hf O O Hf O Hf O Hf O O Hf O Hf O O O O O O Hf O O O O Hf Hf Hf O O O O O Hf O Hf O O O Hf Hf Hf O O Hf O Hf O O O O O O Be Y O Be Be Be Be O O O Be O Y O O O", "tags": "01010100010011000111100111110000001010000111001100110011100000001111001121211112211112222111111121111222212212222111221122211112121121122122112111111111111111111", "positions_angstrom": [[1.491, 1.993, 8.846], [2.708, 3.924, 10.497], [9.067, 2.102, 5.34], [2.856, 7.801, 12.032], [9.126, 8.83, 7.498], [0.077, 6.236, 12.134], [10.117, 4.784, 8.222], [3.852, 3.66, 6.509], [1.049, 8.034, 7.564], [2.916, 7.883, 10.397], [8.272, 7.332, 5.497], [5.706, 0.946, 8.067], [7.206, 2.114, 9.815], [0.199, 10.2, 8.922], [5.2, 6.271, 7.123], [8.322, 10.027, 5.302], [3.523, 3.583, 8.069], [0.441, 1.102, 9.699], [7.583, 5.266, 11.951], [5.094, 2.588, 12.046], [1.395, 5.986, 14.575], [2.605, 4.09, 5.596], [10.39, 8.672, 8.5], [0.769, 0.6, 11.22], [8.279, 6.429, 11.038], [8.434, 2.366, 10.861], [6.176, 9.51, 10.897], [9.842, 6.394, 10.657], [1.323, 4.971, 5.971], [8.034, 4.657, 5.694], [4.728, 7.453, 6.118], [4.507, 6.543, 8.571], [7.152, 0.854, 8.818], [3.943, 8.838, 6.413], [2.537, 6.156, 12.34], [4.949, 4.838, 6.419], [10.181, 5.048, 9.803], [9.481, 3.463, 7.518], [6.614, 1.457, 5.621], [8.233, 0.871, 7.599], [0.058, 4.29, 5.232], [7.262, 10.081, 9.824], [8.066, 5.408, 13.502], [4.072, 7.958, 9.249], [1.112, 4.947, 7.599], [1.286, 8.006, 5.952], [9.722, 2.155, 9.874], [3.642, 1.564, 10.067], [4.82, 10.1, 5.987], [6.773, 6.34, 7.384], [8.114, 3.856, 11.399], [10.218, 7.736, 9.831], [9.26, 3.594, 5.9], [5.319, 1.043, 6.476], [2.833, 2.818, 9.355], [1.682, 8.852, 12.594], [4.221, 1.362, 11.575], [9.29, 6.03, 7.582], [9.034, 8.709, 5.873], [0.013, 8.662, 5.224], [8.076, 6.075, 6.501], [2.578, 8.879, 5.563], [1.52, 6.485, 5.474], [8.101, 0.973, 5.976], [5.415, 8.391, 10.034], [1.202, 5.443, 13.016], [8.114, 9.35, 13.337], [9.533, 9.412, 12.521], [3.565, 8.89, 7.992], [4.25, 2.17, 6.08], [2.95, 1.11, 12.718], [8.698, 1.346, 12.049], [6.925, 5.472, 22.07], [0.742, 1.921, 15.914], [4.213, 5.709, 22.17], [1.666, 2.582, 17.595], [0.003, 3.982, 17.765], [5.038, 3.768, 18.005], [8.922, 2.986, 14.907], [4.329, 1.806, 22.209], [8.237, 0.358, 22.212], [3.348, 5.264, 16.517], [6.451, 2.91, 16.039], [9.087, 10.178, 18.376], [5.799, 5.249, 14.983], [6.994, 7.4, 21.384], [1.43, 3.665, 20.601], [5.291, 7.422, 22.603], [0.01, 3.589, 22.189], [8.263, 1.237, 19.689], [10.243, 7.218, 17.733], [9.429, 1.154, 15.297], [7.722, 8.819, 17.568], [9.011, 7.978, 16.139], [7.529, 3.854, 18.943], [2.078, 7.605, 16.182], [9.587, 9.18, 22.005], [3.588, 3.684, 14.012], [7.73, 4.484, 15.193], [8.408, 5.856, 16.522], [6.74, 2.221, 17.905], [8.053, 8.158, 22.776], [8.34, 6.282, 20.239], [9.203, 5.209, 21.764], [5.72, 2.056, 20.776], [3.977, 5.438, 18.463], [2.743, 2.216, 21.128], [4.923, 5.496, 20.355], [0.564, 9.948, 18.775], [2.358, 5.122, 21.607], [3.007, 0.098, 22.369], [8.512, 9.113, 20.295], [6.415, 3.978, 20.622], [5.151, 6.967, 18.103], [3.058, 2.492, 16.136], [8.391, 1.264, 17.163], [10.286, 6.869, 22.25], [4.202, 9.036, 21.839], [5.56, 8.753, 17.467], [4.598, 3.816, 15.76], [4.66, 3.756, 22.684], [5.521, 0.117, 22.33], [8.048, 3.396, 21.668], [5.08, 0.008, 11.496], [3.368, 9.722, 20.049], [9.384, 5.437, 18.339], [2.411, 4.062, 18.89], [9.414, 1.901, 21.546], [9.87, 9.782, 16.498], [0.235, 0.452, 22.157], [3.577, 9.462, 17.585], [1.971, 2.361, 14.216], [6.857, 0.216, 20.704], [1.816, 8.544, 17.931], [2.346, 6.988, 19.061], [2.906, 7.45, 22.065], [1.716, 0.32, 20.636], [2.56, 1.175, 18.685], [1.322, 6.927, 20.858], [5.827, 8.87, 20.436], [0.346, 1.991, 20.033], [0.098, 5.282, 20.157], [0.864, 8.896, 20.972], [5.689, 0.498, 18.479], [6.932, 8.955, 12.255], [1.155, 7.464, 15.0], [5.892, 7.24, 13.869], [7.931, 8.068, 14.362], [0.208, 8.674, 13.163], [9.992, 0.559, 12.278], [2.394, 6.127, 15.802], [3.757, 0.114, 18.688], [1.096, 3.853, 13.17], [0.522, 0.815, 13.624], [4.207, 7.997, 12.814], [1.652, 0.18, 12.459], [10.439, 8.135, 14.58], [4.168, 4.46, 11.949], [5.505, 8.404, 15.642], [6.012, 5.624, 12.003], [8.041, 0.103, 14.324]]}, "structure_after_r2SCAN": {"cell_angstrom": [10.5, 10.5, 28.0], "elements": "O O O Si O O Si Si O O O O O O Si O O Si Si O O O Si O O Si Si Si Si O O O Si Si O O O O O O O O O Si O Si O O O O O O Si Si Si O Si O Si O Si O O Si O Si Si O O O O O O O Hf Hf O O O Hf O O O Hf O Hf Hf O O O O Hf O Hf O O Hf O Hf O Hf O O Hf O Hf O O O O O O Hf O O O O Hf Hf Hf O O O O O Hf O Hf O O O Hf Hf Hf O O Hf O Hf O O O O O O Be Y O Be Be Be Be O O O Be O Y O O O", "tags": "01010100010011000111100111110000001010000111001100110011100000001111001121211112211112222111111121111222212212222111221122211112121121122122112111111111111111111", "positions_angstrom": [[1.491, 1.993, 8.846], [2.675, 3.917, 10.484], [9.067, 2.102, 5.34], [2.832, 7.854, 11.965], [9.126, 8.83, 7.498], [0.048, 6.31, 12.111], [10.117, 4.784, 8.222], [3.852, 3.66, 6.509], [1.049, 8.034, 7.564], [2.896, 7.92, 10.342], [8.272, 7.332, 5.497], [5.706, 0.946, 8.067], [7.184, 2.108, 9.823], [0.193, 10.207, 8.905], [5.2, 6.271, 7.123], [8.322, 10.027, 5.302], [3.523, 3.583, 8.069], [0.42, 1.115, 9.66], [7.56, 5.358, 11.819], [5.112, 2.657, 11.965], [1.434, 6.14, 14.487], [2.605, 4.09, 5.596], [10.39, 8.672, 8.5], [0.773, 0.658, 11.183], [8.274, 6.498, 10.902], [8.426, 2.428, 10.827], [6.158, 9.541, 10.852], [9.852, 6.419, 10.616], [1.323, 4.971, 5.971], [8.034, 4.657, 5.694], [4.728, 7.453, 6.118], [4.507, 6.543, 8.571], [7.152, 0.854, 8.818], [3.943, 8.838, 6.413], [2.521, 6.206, 12.232], [4.949, 4.838, 6.419], [10.207, 5.056, 9.804], [9.481, 3.463, 7.518], [6.614, 1.457, 5.621], [8.233, 0.871, 7.599], [0.058, 4.29, 5.232], [7.279, 10.076, 9.807], [8.08, 5.532, 13.351], [4.071, 7.964, 9.226], [1.112, 4.947, 7.599], [1.286, 8.006, 5.952], [9.692, 2.158, 9.827], [3.653, 1.577, 10.023], [4.82, 10.1, 5.987], [6.773, 6.34, 7.384], [8.075, 3.939, 11.28], [10.265, 7.763, 9.835], [9.26, 3.594, 5.9], [5.319, 1.043, 6.476], [2.82, 2.821, 9.336], [1.662, 8.899, 12.51], [4.238, 1.419, 11.527], [9.29, 6.03, 7.582], [9.034, 8.709, 5.873], [0.013, 8.662, 5.224], [8.076, 6.075, 6.501], [2.578, 8.879, 5.563], [1.52, 6.485, 5.474], [8.101, 0.973, 5.976], [5.402, 8.404, 10.021], [1.204, 5.534, 12.962], [8.112, 9.425, 13.258], [9.508, 9.51, 12.404], [3.565, 8.89, 7.992], [4.25, 2.17, 6.08], [2.971, 1.188, 12.669], [8.739, 1.491, 12.074], [7.071, 5.822, 21.87], [0.765, 2.101, 15.797], [4.359, 6.059, 21.97], [1.637, 2.814, 17.484], [0.039, 4.236, 17.604], [5.163, 4.081, 17.88], [8.947, 3.159, 14.734], [4.476, 2.156, 22.01], [8.383, 0.707, 22.012], [3.498, 5.567, 16.328], [6.505, 3.099, 15.902], [9.192, 10.445, 18.169], [5.86, 5.408, 14.849], [7.141, 7.749, 21.184], [1.577, 4.015, 20.401], [5.438, 7.772, 22.403], [0.157, 3.939, 21.99], [8.398, 1.589, 19.487], [10.329, 7.491, 17.559], [9.47, 1.328, 15.092], [7.785, 9.102, 17.4], [9.043, 8.183, 16.003], [7.675, 4.202, 18.746], [2.179, 7.877, 15.938], [9.734, 9.529, 21.805], [3.637, 3.813, 13.903], [7.791, 4.674, 15.062], [8.483, 6.082, 16.36], [6.866, 2.49, 17.762], [8.2, 8.507, 22.577], [8.486, 6.632, 20.039], [9.35, 5.558, 21.564], [5.866, 2.405, 20.577], [4.077, 5.747, 18.276], [2.89, 2.565, 20.928], [5.07, 5.846, 20.155], [0.68, 10.296, 18.562], [2.505, 5.471, 21.407], [3.154, 0.448, 22.169], [8.658, 9.462, 20.095], [6.561, 4.327, 20.422], [5.245, 7.282, 17.921], [3.065, 2.755, 16.057], [8.473, 1.494, 16.975], [10.433, 7.218, 22.05], [4.349, 9.385, 21.64], [5.632, 9.068, 17.276], [4.652, 4.009, 15.647], [4.807, 4.106, 22.484], [5.667, 0.466, 22.13], [8.194, 3.746, 21.468], [5.092, 0.06, 11.458], [3.522, 10.055, 19.873], [9.448, 5.703, 18.178], [2.484, 4.366, 18.654], [9.561, 2.25, 21.347], [9.984, 9.982, 16.328], [0.382, 0.801, 21.957], [3.633, 9.762, 17.396], [2.041, 2.49, 14.151], [7.003, 0.566, 20.504], [1.854, 8.846, 17.658], [2.437, 7.336, 18.837], [3.052, 7.799, 21.866], [1.863, 0.669, 20.436], [2.689, 1.481, 18.546], [1.469, 7.276, 20.658], [5.974, 9.22, 20.237], [0.485, 2.35, 19.81], [0.231, 5.616, 19.963], [1.011, 9.245, 20.773], [5.802, 0.798, 18.296], [6.914, 9.009, 12.21], [1.186, 7.642, 14.834], [5.893, 7.37, 13.768], [7.953, 8.133, 14.256], [0.177, 8.736, 13.01], [10.005, 0.637, 12.216], [2.506, 6.392, 15.622], [3.837, 0.398, 18.504], [1.099, 3.949, 13.146], [0.542, 0.896, 13.564], [4.164, 8.062, 12.769], [1.661, 0.288, 12.421], [10.435, 8.252, 14.442], [4.184, 4.533, 11.842], [5.568, 8.672, 15.469], [5.998, 5.725, 11.881], [8.052, 0.165, 14.264]]}, "run_times": ["melt and quench of 2 cells with the learned potential PET-MAD, 64 runs (161 atoms): 2,073 to 7,025 s each on 4 vCPUs (AMD EPYC, Intel Xeon).", "r²SCAN relaxation, 128 runs (161 atoms): 112 to 794 s each on 16 vCPUs (AMD EPYC, Intel Xeon).", "HSE06 single point, 4 runs (161 atoms): 350 to 705 s each on 16 vCPUs (AMD EPYC, Intel Xeon)."]}